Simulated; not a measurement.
{"formula": "Hf4CuZn3", "space_group": "P4/mmm", "property": "electric field gradients and quadrupole couplings", "method": {"name": "r²SCAN", "program": "dft", "known_error": "In our tests on 74 crystals, none a known magnet or with a U, 83 quadrupole couplings lay typically 10% from the measured ones, but small ones can be far off, and in four salts with nearly degenerate d orbitals Fe's Mössbauer splittings were mostly 1.6 to 3 times too large."}, "notes": ["The gradients are for atoms at rest. Vzz is the tensor's principal value of largest size. A coupling is the size of eQVzz/h, for the isotope's tabulated quadrupole moment Q (Stone, IAEA, INDC(NDS)-0833, 2021). A site's number counts its element's sites in the structure's order.", "Spin–orbit coupling is left out, which can move the gradients at and beside Hf. In our tests it moved some heavy elements' by next to nothing, and Bi's in Bi₂Se₃ by over half.", "The gradients are those of the magnetic state, whose order, uneven filling of the orbitals or slight distortion can give a site a gradient or an asymmetry that the structure's symmetry forbids. Where it makes a site's atoms differ, the largest is given. An NQR line leaves out the hyperfine field of that order, which would split it."], "caution": "Some of these results are doubtful; see the notes after them.", "structure": {"cell": {"a": 3.263, "c": 13.1}, "sites": [["Hf", "2g", 0, 0, 0.1205], ["Hf", "2g", 0, 0, 0.3737], ["Cu", "1c", 0.5, 0.5, 0], ["Zn", "1d", 0.5, 0.5, 0.5], ["Zn", "2h", 0.5, 0.5, 0.2475]], "relaxed_in": "r²SCAN", "starting_structure": "a calculated one from the Alexandria database"}, "values": {"sites": {"Hf1": {"Vzz_1e21_V_per_m2": null}, "Hf2": {"Vzz_1e21_V_per_m2": null}, "Cu": {"Vzz_1e21_V_per_m2": -1.33, "asymmetry": 0.0, "Vzz_axis": "along c", "isotope": "63Cu", "quadrupole_coupling_size_MHz": 7.08, "highest_NQR_line_MHz": 3.54}, "Zn1": {"Vzz_1e21_V_per_m2": null}, "Zn2": {"Vzz_1e21_V_per_m2": -0.35, "asymmetry": 0.0, "isotope": "67Zn", "quadrupole_coupling_size_MHz": 1.02, "highest_NQR_line_MHz": 0.306}}}, "ground_state": {"method": "r²SCAN", "program": "dft", "energy_above_hull_meV_per_atom": 43, "magnetic_order": "antiferromagnetic", "kind_of_order_is_decided_in_this_method": false}, "notes_on_the_results": {"notes": ["In 10²¹ V/m², Vzz comes out as −0.15 (asymmetry 0.00) at Hf1, −0.41 (asymmetry 0.00) at Hf2 and +0.06 (asymmetry 0.00) at Zn1. That isn't given as a value, since it changes much with the k-points.", "By Löwdin's projections, Cu's d orbitals hold 9.63 electrons, and dxy + dx²−y² − (dxz + dyz)/2 − dz² is −0.02, with z along the axis of Vzz. These counts move charge from anions to cations, so they compare only between sites with like neighbours, and to about 0.03 electron. A positive imbalance makes Vzz more positive, but uneven p orbitals, which aren't counted, often outweigh it.", "At Zn2, a coarser mesh of k-points may change the gradient by up to a quarter, or by 0.04 × 10²¹ V/m² where it is small.", "The remaining notes are on the crystal's structure and ground state.", "The magnetic order is undecided, since the lowest states are too close to rank with confidence. DFT often gives a metal weak moments that the real one lacks, so this one's may not be real."]}, "run_times": {"this_property": ["r²SCAN single point with electric field gradients, 2 runs (16 atoms, spin-polarised): 86 s (324 k-points) and 1.9 min (784 k-points) on 16 vCPUs (AMD EPYC).", "r²SCAN single point (16 atoms, 338 k-points, spin-polarised): 82 s on 16 vCPUs (AMD EPYC).", "Together these used 75 vCPU-minutes."]}}